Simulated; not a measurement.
{"fragment": "CH3OH", "formula": "CH4O", "covered_by": "hfac*, 2 in the cell, or 1.3 a nm²", "abbreviations": {"hfac": "hexafluoroacetylacetonate, C5HO2F6"}, "face": "Rh(111)", "about": "Part of a network of reactions for the thermal atomic layer deposition of Rh on itself. The slab was cut from the crystal at rev-vdW-DF2's lattice (a = 3.811 Å), and is 6.6 Å thick, with its lowest 50% of atoms held. In rev-vdW-DF2's tests of this slab with Cl, CO and an adatom, a finer k-mesh than the energies' moved an energy of adsorption by up to 0.01 eV (0.6%), a wider cell (where the site was the same) by 0.04 eV (2.1%), and more held layers by 0.06 eV (3.0%), where the percentages are of those energies' mean size. The clean slab has no moment in rev-vdW-DF2, but r²SCAN+rVV10 has a magnetic state that is 3 meV an atom lower, which isn't used.", "method": "Plane-wave PAW DFT in our DFT code. rev-vdW-DF2 made the structures and vibrations, from starts that learned potentials proposed, and r²SCAN+rVV10, optB88-vdW and RPBE are single points on those structures. optB88-vdW is close kin to rev-vdW-DF2, so their agreement shows little. RPBE has no dispersion, so it binds large fragments too weakly, to the slab and to each other. A star marks what is adsorbed. Energies are electronic, with no zero-point energy unless they say so. PET-MAD ran with D3 dispersion. The slab is Rh100, with its lowest 50 atoms held, in a cell of 1.57 nm² by 25 Å, with a dipole correction. Its k-mesh is 2×2 shifted for structures and 3×3 for energies, which are extrapolated from a Gaussian smearing of 0.2 eV. Each energy had a search for lower electronic states. rev-vdW-DF2's also tested for a magnet, and the other methods have spin only where it found one. In a bond or a structure the slab's atoms are marked (s) and the layer's (l), and z is from the slab's highest atom under the layer alone. Atoms count as bonded within 1.22 times the sum of their covalent radii plus 0.1 Å, and hollows of different stacking aren't told apart. Wavenumbers are with the slab held still, so by the reduced mass the stretch of a bond to one of its atoms is too low, by up to about half where that atom is much the lighter. The layer is held still too, so the stretch of a heavy atom's bond to one of its light atoms can be several times too low. The layer's copies are spectators, and whatever the equation names is added to them. Every structure has that same count, which stay whole on the slab but are arranged anew, and its energy is taken against the layer alone, as its own search arranged it, which needn't be the lowest way. What is added can squeeze the spectators into the rest of a small cell, which can cost more than on a wide face at this coverage. Only a metal atom that is added, bare or in a complex, may bond to spectators, and not if one of its ligands is their like. Any other bond to one counts as another species, and so as another step. Whether such a layer would form, or last at a process's temperature, isn't tested here.", "the_layer_alone_in_rev-vdW-DF2": {"copies_by_their_bonds": {"C to 1 Rh (×3); O to 1 Rh; O to 2 Rh": 2}}, "known_errors": ["Against 9 binding energies of H, O and small molecules on Ru, Rh and Ir, derived from measurements, the mean absolute error was 0.33 eV (29% of the mean size) in rev-vdW-DF2, 0.49 (43%) in r²SCAN+rVV10, 0.33 (29%) in optB88-vdW and 0.29 (25%) in RPBE. In rev-vdW-DF2, all of them were too strong. RPBE's error is mostly that of NH₃ and two alkanes, which it binds too weakly or not at all. In rev-vdW-DF2, 7 differences between them of over 0.2 eV (0.61 on average) were 25% off, and 100% had the right sign. So rev-vdW-DF2 missed our pass mark (0.2 eV and 25%, with differences under 50% off and 85% right in sign). Trends between faces are barely tested. No measured case had a halogen, a precursor or a large ligand, or was on Mo or a compound.", "That check is of clean faces. Among spectators only two values were checked, water's binding among O on Ru and CO's barrier to burning among O on Rh (with 0.44 of a layer, against the measured 0.5), and the mean absolute error was 0.18 eV (20% of the mean size) in rev-vdW-DF2, 0.33 (37%) in r²SCAN+rVV10, 0.18 (21%) in optB88-vdW and 0.27 (30%) in RPBE. These are too few for a pass.", "A lower arrangement may exist. A fragment that is no step's reactant has seldom had such a start.", "Of 161 random states and tops on covered faces, a search twice as long from another seed found one lower by over 0.1 eV for 29 (18%), by 1.12 eV at most, and only a higher one for 25. It found one for 1 of the 2 that had none.", "In 14 random cases with no spin in the narrower cells, VASP's r²SCAN+rVV10 gave the saddles' heights over their two ends within 0.008 eV of this program's on average (1.0% of their mean size), and 0.04 eV at worst."], "search": "The learned potential PET-MAD relaxed 73 starts, and then 32 changes to the lowest. Another learned potential relaxed the lowest again. DFT relaxed 4 of the proposed structures.", "reaction": "CH3OH(g) → CH3OH*", "its_energy_eV": {"covered": {"rev-vdW-DF2": -1.16, "r²SCAN+rVV10": -1.34, "optB88-vdW": -1.23, "RPBE": -0.35, "range": "0.99 eV, 97% of their mean size (0.18 eV without RPBE)", "signs": "agree"}, "clean": {"rev-vdW-DF2": -0.66, "r²SCAN+rVV10": -0.82, "optB88-vdW": -0.7, "RPBE": -0.03}}, "rise_from_the_clean_face_eV": {"rev-vdW-DF2": -0.5, "r²SCAN+rVV10": -0.51, "optB88-vdW": -0.53, "RPBE": -0.32, "range": "0.21 eV, 45% of their mean size (0.03 eV without RPBE)", "signs": "agree"}, "in_rev-vdW-DF2": {"bonded": "O to 1 Rh", "bonded_on_the_clean_face": "O to 1 Rh", "bonds_to_the_slab_Å": {"O5–Rh(s)": [2.15]}, "own_bonds_Å": {"C1–H2": 1.1, "C1–H3": 1.1, "C1–H4": 1.1, "C1–O5": 1.44, "O5–H6": 1.0}, "bader_charge_e": 0.12, "bader_charges_e": {"C1": 0.46, "H2": 0.03, "H3": 0.04, "H4": 0.04, "O5": -1.06, "H6": 0.62}, "work_function_eV": {"the_layer_alone": 5.93, "with_it": 5.58}, "wavenumbers_cm-1": "71 125 180 180 203 339 816 974 1108 1127 1364 1409 1427 1437 2925 3006 3032 3080", "to_the_nearest_spectators_Å": ["H6–O(l) 1.70", "O5–F(l) 3.38"], "structure_Å": "C1 0.00 0.00 2.88; H2 -1.01 0.40 2.69; H3 0.31 0.23 3.91; H4 0.01 -1.09 2.72; O5 0.97 0.57 1.97; H6 1.14 1.54 2.16; Rh(s) 0.73 0.46 -0.16; O(l) 1.75 3.09 1.84; F(l) 3.12 -1.87 2.92"}, "notes": ["Some of the clean face's values are from a cell of another width."], "run_times": ["a search for a fragment's layers with the learned potential PET-MAD (184 atoms): 4,902 s on 16 vCPUs (AMD EPYC).", "anneals by molecular dynamics, and relaxations with a learned potential, and not DFT (128 atoms): 99 s on one shared H100.", "relaxations with a learned potential, and not DFT, 2 runs (128 to 134 atoms): 2 s each on one shared H100.", "rev-vdW-DF2 relaxation of a slab in our DFT code, 8 runs (128 to 134 atoms): 235 to 1,176 s each on 16 vCPUs (AMD EPYC, Intel Xeon).", "rev-vdW-DF2 single point on a slab in our DFT code, with a search for lower electronic states, 4 runs (128 to 134 atoms): 104 to 2,424 s each on 16 vCPUs (AMD EPYC, Intel Xeon).", "a search for a fragment's poses with the learned potential PET-MAD (106 atoms): 303 s on 16 vCPUs (AMD EPYC).", "a search for a fragment's poses among spectators with the learned potential PET-MAD (134 atoms): 892 s on 16 vCPUs (Intel Xeon).", "r²SCAN+rVV10 single point on a slab in our DFT code, with a search for lower electronic states, 2 runs (128 to 134 atoms): 762 to 1,610 s each on 16 vCPUs (Intel Xeon).", "optB88-vdW single point on a slab in our DFT code, with a search for lower electronic states, 2 runs (128 to 134 atoms): 339 to 548 s each on 16 vCPUs (Intel Xeon).", "RPBE single point on a slab in our DFT code, with a search for lower electronic states, 2 runs (128 to 134 atoms): 91 to 316 s each on 16 vCPUs (AMD EPYC, Intel Xeon).", "rev-vdW-DF2 force constants of an adsorbate by finite differences in our DFT code (134 atoms): 3,369 s on 16 vCPUs (Intel Xeon)."]}